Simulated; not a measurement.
{"formula": "Ca6Sn2ON", "space_group": "Fm-3m", "property": "Mössbauer parameters", "of": {"nucleus": "119Sn"}, "method": {"name": "r²SCAN", "program": "dft", "known_error": "In our tests its isomer shifts missed 27 measured ones by 0.12 mm/s on average, and its splittings were typically a quarter off, and too large for tin(II)."}, "notes": ["The parameters are for atoms at rest. Velocities are for the γ ray of 23.87 keV.", "The isomer shift is against CaSnO₃ or SnO₂, from the density at the nucleus by a straight line that is fitted to the measured shifts of 27 sites. How well it ranks similar crystals hasn't been tested.", "The values leave out spin–orbit coupling."], "structure": {"cell": {"a": 9.696}, "sites": [["Ca", "24e", 0.2522, 0, 0], ["Sn", "8c", 0.25, 0.25, 0.25], ["O", "4a", 0, 0, 0], ["N", "4b", 0.5, 0.5, 0.5]], "relaxed_in": "r²SCAN", "starting_structure": "a calculated one from the Materials Project"}, "values": {"sites": {"Sn": {"isomer_shift_mm_per_s": 1.79, "quadrupole_splitting_mm_per_s": 0}}}, "ground_state": {"method": "r²SCAN", "program": "dft", "energy_above_hull_meV_per_atom": 0, "magnetic_order": "none"}, "notes_on_the_results": {"notes": ["By Löwdin's projections, Sn's valence shell holds 1.42 s and 3.51 p electrons. These counts move charge from anions to cations, so they compare only between sites with like neighbours, and to about 0.03 electron. In a few test crystals an s electron was worth about +3.6 mm/s of shift, and a p electron −0.4."]}, "run_times": {"this_property": ["r²SCAN single point with electric field gradients (10 atoms, 12×12×12 k-mesh): 8 s on 16 vCPUs (AMD EPYC).", "r²SCAN single point with electric field gradients (10 atoms, 1,024 k-points): 14 s on 4 vCPUs (AMD EPYC).", "r²SCAN single point (10 atoms, 432 k-points): 13 s on 4 vCPUs (AMD EPYC).", "Together these used 3.9 vCPU-minutes."]}}